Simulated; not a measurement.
{"formula": "LaMg3Zn2", "space_group": "C2/m", "property": "orbital make-up of the electronic states", "method": {"name": "r²SCAN, with Löwdin's projections of the states", "program": "our DFT code", "known_error": "In our tests on 61 crystals, our DFT code and VASP agreed within 0.05 eV on a centre and 1 point on a share nine times in ten, but another choice of orbitals often changes a share by 10 to 60% of itself, and typically moves a centre by 0.1 eV, or by 0.3 for an early metal's d and 0.7 for a metal's p."}, "notes": ["Our DFT code projects the states on free atoms' orbitals, made orthogonal by Löwdin's method, and our own script averages over energy, so counts and shares are approximate.", "A shell's centre is the mean energy of the middle 80% of its filled states, over all its element's atoms, and its marks are the means around their 10% and 90% points. Its count includes its share of the bonds, so a formally empty shell has one too.", "In our tests against measurement (in arXiv:1505.05245 and arXiv:2007.11150), r²SCAN put the d states of Zn and Cd 1.6 to 3.2 eV too high.", "Energies are from the Fermi level, and states are counted down to −12 eV, or −17 for La 5d and Zn 3d. A shell may have gaps between its marks, so its centre is a mean and needn't be a level. Weight in a distant band can pull a mark far out, and the centre too.", "Densities of states are of both spins, and are converged to about 5%, except beside narrow peaks and in dips. Those at the Fermi level are averaged over about 0.1 eV, so beside a steep edge they take in its tail.", "The d shell of La is wide enough to take in part of the neighbours' states, so its weight in the filled states and at the Fermi level can be too high.", "The f shell of La is empty in the free atom, so its count is mixed in from other states, and its weight in the filled states and at the Fermi level depends much on the projection."], "caution": "Some of these results are doubtful; see the notes after them.", "values": {"filled_shells": {"La 5d": {"electrons_per_atom": 2.9, "centre_eV": -1.26, "lower_mark_eV": -4.2, "upper_mark_eV": -0.2}, "La 4f": {"electrons_per_atom": 0.1, "centre_eV": -1.0, "lower_mark_eV": -3.7, "upper_mark_eV": -0.1}, "Zn 3d": {"electrons_per_atom": 10.0, "centre_eV": -7.2, "lower_mark_eV": -7.5, "upper_mark_eV": -7.0}}, "states_at_the_fermi_level_per_eV_per_atom": 0.62, "mean_states_per_eV_per_atom_in_ranges_from_the_fermi_level": {"−1.5 to 0 eV": 0.56, "−0.3 to 0 eV": 0.69, "0 to 0.3 eV": 0.55, "0 to 1.5 eV": 0.44}, "shares_at_the_fermi_level_percent": {"La 5d": 47, "La 4f": 3, "the rest": 49}, "states_at_the_fermi_level_per_eV_per_atom_of_its_element": {"La 5d": 1.77, "La 4f": 0.1, "Zn 3d": 0.009}}, "structure": {"cell": {"a": 16.655, "b": 4.505, "c": 8.205, "beta": 116.62}, "sites": [["La", "4i", 0.148, 0, 0.0658], ["Mg", "4i", 0.0445, 0, 0.3712], ["Mg", "4i", 0.3144, 0, 0.5519], ["Mg", "4i", 0.4006, 0, 0.3036], ["Zn", "4i", 0.2007, 0, 0.7143], ["Zn", "4i", 0.4806, 0, 0.841]], "relaxed_in": "r²SCAN", "starting_structure": "a calculated one from the Alexandria database"}, "ground_state": {"method": "r²SCAN", "program": "our DFT code", "energy_above_hull_meV_per_atom": 31, "magnetic_order": "none"}, "notes_on_the_results": {"notes": ["Within 1.5 eV of the Fermi level the density of states, per eV and atom and averaged over about 0.1 eV, is highest (0.79) at −0.35 eV. It stays above half of that from −1.18 to +0.68 eV. Within 1.5 eV of the Fermi level it is lowest (0.30) at the lower end of that range.", "The rest of the states lies in shells that aren't named, such as most elements' outer s, or in no orbital, as between the atoms. At the Fermi level it is so large that the named shells are a poor description. Most metals' empty p shells aren't projected on, so their neighbours' counts and shares take in part of that weight."]}, "run_times": {"this_property": ["Our DFT code, r²SCAN single point with density of states (12 atoms, 320 k-points, 2,025-point k-mesh for the density of states): 64 s on 16 vCPUs (AMD EPYC)."]}}